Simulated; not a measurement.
{"formula": "W3Te2Se4", "space_group": "P-6m2", "property": "point defect", "of": {"defect": "Se on W's site", "site": ["W", "1a", 0, 0, 0]}, "method": {"name": "r²SCAN+rVV10 supercell at one k-point, searched from several starting structures in PBEsol, corrected for its size, and set against HSE06's band edges", "program": "VASP 6.6.1, with our DFT code for the band edges and the permittivity, and pydefect 0.10.1 for the correction"}, "notes": ["Charges from +2 to −2 were calculated, in a supercell of 81 atoms whose images lie 10.1 Å apart. There, at one mean-value k-point, away from Γ, VASP relaxed 23 defect structures with PBEsol, and then, with r²SCAN+rVV10, the best at each charge that the defect held. A relaxation stops, often at its first step in the second functional, once it is predicted to gain under 4 meV more in the first or 8 meV in the second, and that gain is counted. One that runs out of steps may have up to 50 meV left. The size correction (after Kumagai and Oba) uses a static permittivity of 6.0 to 16.1 by axis. Of two sites it is on the one that is lowest at a charge of +2, by 1.26 eV in PBEsol. Its other charges were started only there, and on another site its levels may differ.", "The remaining notes are on the crystal's structure and ground state.", "Without spin–orbit coupling, a narrow gap in r²SCAN+rVV10 of a compound of Sb, Te, Hg or Tl can be too wide as well as too narrow.", "With spin–orbit coupling a gap in r²SCAN+rVV10 is usually too narrow, so it needn't be nearer the real one than the gap without."], "caution": "Some of these results are doubtful; see the notes after them.", "structure": {"cell": {"a": 3.373, "c": 20.91}, "sites": [["W", "1a", 0, 0, 0], ["W", "2h", "1/3", "2/3", 0.3295], ["Te", "2h", "1/3", "2/3", 0.0893], ["Se", "2g", 0, 0, 0.251], ["Se", "2g", 0, 0, 0.4079]], "relaxed_in": "r²SCAN+rVV10", "starting_structure": "a calculated one from the Alexandria database"}, "values": {"host_band_gap_eV": 1.09, "stable_charges": [2, 1, 0, -1, -2], "transition_levels": [{"charges": "+2/+1", "above_valence_band_eV": 0.26, "below_conduction_band_eV": 0.83}, {"charges": "+1/0", "above_valence_band_eV": 0.46, "below_conduction_band_eV": 0.63}, {"charges": "0/-1", "above_valence_band_eV": 0.87, "below_conduction_band_eV": 0.22}, {"charges": "-1/-2", "above_valence_band_eV": 0.87, "below_conduction_band_eV": 0.22}], "formation_energy_with_fermi_level_at_valence_band_top_eV": {"+2": 3.08, "+1": 3.34, "0": 3.8, "-1": 4.67, "-2": 5.54}, "formation_energy_with_fermi_level_in_mid_gap_eV": 3.8, "growth_for_these_energies": {"favours_the_defect": "most", "chemical_potentials_from_elements_at_0_K_eV": {"Se": -0.75, "W": -0.34}, "in_equilibrium_with": ["the phases into which the crystal would decompose, in its place", "elemental Te", "solid WSe₂ from the Materials Project", "solid WTe₂ from the Materials Project"]}, "opposite_growth": {"chemical_potentials_from_elements_at_0_K_eV": {"Se": -0.92, "W": 0.0}, "in_equilibrium_with": ["the phases into which the crystal would decompose, in its place", "elemental W", "solid WSe₂ from the Materials Project"], "adds_to_formation_energy_eV": 0.52}, "unpaired_electrons": {"+2": 0, "+1": null, "0": 0, "-1": 1, "-2": 0}, "capture_of_a_carrier": {"charge_before": 1, "captures": "electron", "zero_phonon_line_eV": 0.63, "relaxation_energy_eV": 0.16, "mean_phonon_energy_meV": 10, "huang_rhys_factor": 16.5, "classical_barrier_to_nonradiative_capture_eV": 0.33, "emission_peak_if_radiative_eV": 0.46, "emission_width_at_300_K_eV": 0.22}}, "ground_state": {"method": "r²SCAN+rVV10", "program": "our DFT code", "energy_above_hull_meV_per_atom": 50, "magnetic_order": "none"}, "notes_on_the_results": {"notes": ["Aligned by the mean electrostatic potential, HSE06's valence-band top lies 0.15 eV below r²SCAN+rVV10's, and its conduction-band bottom 0.14 eV above r²SCAN+rVV10's, whose gap is 0.80 eV with the supercell's settings. These values leave out spin–orbit coupling, which narrows the ground state's gap by 0.24 eV. Unless it is said below, a deep level stays put while those edges move, so its depth changes by that edge's shift.", "At a charge of +2, it has 5 Te at 2.67 to 2.99 Å and 2 W at 2.74 Å, where W had 6 Te at 2.70 Å (of which 1 Te is now 3.60 Å away), and lies 0.9 Å off the site. At a charge of +1, with one unpaired electron and 57% of the atoms' spin on one Te and two W, it has 5 Te at 2.68 to 3.05 Å and 2 W at 2.72 Å, where W had 6 Te at 2.70 Å (of which 1 Te is now 3.58 Å away), and lies 0.9 Å off the site. At a charge of 0, it has 4 Te at 2.69 Å and 2 W at 2.73 to 2.77 Å, where W had 6 Te at 2.70 Å (of which 2 Te are now 3.32 Å away), and lies 0.9 Å off the site. At a charge of −1, with one unpaired electron and 70% of the atoms' spin on four W and two Te, it has 6 Te at 2.72 to 2.90 Å, where W had 6 Te at 2.70 Å. At a charge of −2, it has 6 Te at 2.73 to 2.83 Å, where W had 6 Te at 2.70 Å.", "These energies put the crystal 50 meV per atom above its competing phases of other formulas, so it is taken as level with them, which narrows the chemical potentials' range or fixes them.", "At a charge of +1 the defect can capture an electron from the conduction-band bottom, which frees 0.63 eV. The atoms then move, by 6.6 amu^½ Å in mass-weighted distance, and give 0.16 eV to phonons, so the emission peaks at 0.46 eV. By the forces that set off that motion, the phonons' mean energy is 10 meV, and so the Huang–Rhys factor is 17. That makes the band 0.09 eV wide at half its height in the cold, and 0.22 eV at 300 K. The two states' parabolas cross 0.33 eV up, which is the classical barrier to capture without light. Any error in HSE06's gap passes into these energies. Stiff modes rule the phonons' mean energy, so the Huang–Rhys factor is a lower bound. In our tests in GaN, this method's emission peaks were 0.15 to 0.9 eV too low.", "The spin isn't settled, since with three unpaired electrons the charge of +1 lies only about 0.15 eV higher than with one. That near the valence-band top, and at so high a charge, (+2/+1) may not lie in the gap at all, given the error of the correction for the cell's size. That near the conduction-band bottom, and at so high a charge, (−1/−2) may not lie in the gap at all, given the error of the correction for the cell's size.", "The charges +1 and −1 are stable by 0.10 eV at most, which is within this method's error, so they may not all be stable. Each charge's spin was chosen at a k-point that splits degenerate levels, and in PBEsol unless another came close there, so a higher one may be the true one. Only the nearest neighbours are listed, so longer bonds may be left out."], "on_the_method": {"known_error": "This sort of defect wasn't checked systematically, but donors' levels deeper than 0.1 eV were 0.4 eV from measured ones on average, and anion vacancies' 0.6 eV; formation energies were 0.5 eV off for Schottky and Frenkel pairs, nearly all in halides, and a like calculation of neutral oxygen vacancies was 0.8 eV off."}}, "run_times": {"this_property": ["Our DFT code, r²SCAN single point, 2 runs (9 atoms): 12 s (98 k-points) and 16 s (242 k-points) on 4 vCPUs (AMD EPYC).", "Our DFT code, r²SCAN single point with band energies, 2 runs (9 atoms, 98 k-points): 12 s (bands at 6 k-points) and 16 s (bands at 39 k-points) on 4 vCPUs (AMD EPYC).", "Our DFT code, HSE06 single point with band energies (9 atoms, 128 k-points, bands at 3 k-points): 1.8 min on 16 vCPUs (AMD EPYC).", "Our DFT code, r²SCAN single point with band energies (9 atoms, 162 k-points, bands at 4 k-points): 12 s on 4 vCPUs (AMD EPYC).", "Our DFT code, r²SCAN DFPT Γ-point phonons, permittivity and Born charges with their ground state (9 atoms, 242 k-points, further k-points of its own for the field's response): 75 s on 16 vCPUs (AMD EPYC).", "pydefect, finite-size charge corrections, 23 runs: 2 to 4 s each on 4 vCPUs, summing to 64 s.", "Its runs, timed or not, include those on the perfect crystal, and any on an element, but not those behind its hull of competing phases."]}}